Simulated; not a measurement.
{"formula": "CuMo2SbO8", "space_group": "C2/c", "property": "Bader charges", "method": {"name": "r²SCAN, with Bader's analysis of the density", "program": "our DFT code", "known_error": "In our tests on over 100 crystals, our DFT code's and VASP's mean charges of an element differed by 0.01 e in the median, and by about 0.3 e at most, in perchlorates, where our DFT code's match a calculation with all the electrons."}, "notes": ["Sites are numbered by element in the order of the structure's list, and are given only where an element's atoms differ by 0.05 e or more.", "A Bader charge is not an oxidation state: in a salt it's usually smaller, and in an alloy it also counts how the atoms share the space.", "Our own script averages the atoms' charges, and gives any maximum of the density on a bond between two like atoms of a non-metal or metalloid to those atoms.", "The values leave out spin–orbit coupling.", "The remaining notes are on the crystal's structure and ground state.", "r²SCAN binds monovalent Cu in oxides too weakly against divalent Cu and the metal, by about 0.1 eV for each Cu atom in our test against measurement. So it makes Cu₂O unstable against CuO and Cu, though the real one is stable.", "r²SCAN puts Cu's and Ag's filled d levels too high, so such a compound's gap is typically 0.8 to 1.5 eV too narrow, and can close."], "structure": {"cell": {"a": 21.811, "b": 4.907, "c": 5.561, "beta": 100.56}, "sites": [["Cu", "4c", 0.25, 0.25, 0], ["Mo", "8f", 0.1379, 0.2425, 0.2758], ["Sb", "4e", 0, 0.6915, 0.25], ["O", "8f", 0.0525, 0.4108, 0.1179], ["O", "8f", 0.1049, 0.0365, 0.4834], ["O", "8f", 0.1613, 0.4583, 0.9512], ["O", "8f", 0.2112, 0.0823, 0.2802]], "relaxed_in": "r²SCAN", "starting_structure": "a measured one from the Crystallography Open Database"}, "values": {"mean_charges_e": {"Cu": 1.09, "Mo": 2.76, "Sb": 2.03, "O": -1.08}, "charges_of_unlike_sites_e": {"O1": -1.26, "O2": -1.04, "O3": -1.05, "O4": -0.97}, "mean_basin_volumes_Å3": {"Cu": 9.8, "Mo": 9.1, "Sb": 18.3, "O": 12.5}}, "ground_state": {"method": "r²SCAN", "program": "our DFT code", "energy_above_hull_meV_per_atom": 4, "magnetic_order": "none"}, "run_times": {"this_property": ["Our DFT code, r²SCAN single point with Bader charges (24 atoms, 144 k-points): 18 s on 16 vCPUs (AMD EPYC)."]}}